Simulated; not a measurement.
{"subject": "Segregation of Zn to the coincidence interface of Ir(111) with Si-terminated 3C-SiC(111)", "series": ["Guests at the coincidence interface of Ir(111) with Si-terminated 3C-SiC(111), in which the guest changes", "Zn at the interfaces of Ir (fcc), in which the other material or the faces that meet changes"], "method": "Plane-wave PAW r²SCAN, at a cutoff of 570 eV, with no spin–orbit coupling, zero-point energy or entropy. The periodic cell has 144 sites and one guest for every 0.77 nm² of the interface, 9.4 Å from its images. Its size is fixed, and its second interface, whose atoms are held, is 13.2 Å away across the Ir. The learned potential PET-MAD proposed forms at the interface from 19 starts. r²SCAN relaxed 4 of those forms, mostly the likeliest to be lowest. The perfect crystal, in a cell of 108 sites, was searched likewise. The starts had the guest both on sites and in holes, and an atom that it replaces goes to the perfect crystal. A guest beside a vacancy wasn't tried, and a large one may lie lower there. Nor was it tried on the sites of the SiC or inside that, where it may lie lower. Relaxations ran to 0.015 eV/Å, looser than the program's default, on 6 k-points with a Gaussian smearing of 0.25 eV. Each energy is a single point on 31 k-points, at a smearing of 0.15 eV, with a search for lower electronic states, extrapolated to no smearing. In those the program solves a few k-points and interpolates to the rest, which isn't its default, and the search's trials take a coarser mesh. The other cells' meshes are about as dense. The other methods are such single points on r²SCAN's lowest structures, scaled to their own volume of Ir: PBEsol (390 eV, lengths × 0.9959) and RPBE (390 eV, lengths × 1.011). Neighbours are an element's atoms up to 1.25 times as far as its nearest. A segregation energy is a form's energy less that of the guest's lowest form in the perfect crystal, so a negative one means that the interface binds it. Whether the guest would dissolve or precipitate isn't tested.", "known_errors": "In our tests on 6 cases at interfaces, twice the area moved the lowest segregation energy by 0.04 eV on average (8% of the mean size, and at most 0.11 eV), and the change in the work of separation by 0.07 eV on average (8% of the mean size, and at most 0.18 eV). Harder searches on other potentials found a form over 0.05 eV lower, in the bulk or at the interface, in none of 20 random cases, and on the faces in 4 of 20. None of those tests had a compound wire or SiO2. ", "lab_check": "Too few measurements could be compared to pass or fail our segregation energies at interfaces. Against the only one, a loosely measured enthalpy at Al's interface with Al₂O₃, r²SCAN bound the guest too weakly, by 57% of the measured size.", "clean_interface": {"method": "r²SCAN", "surface_cells_of_wire_and_partner": [4, 3], "angle_between_their_shortest_lattice_vectors_deg": 30.0, "wire_strain_percent": 0, "partner_principal_strains_percent": [1.9, 1.9], "wire_thickness_A": 13.2, "partner_thickness_A": 10.3, "wire_atoms_in_a_full_layer": 12, "wire_atoms_added_at_the_interface": 0, "wires_outer_layers": [{"atoms": 12, "spacing_from_the_partners_first_layer_A": 2.29}], "pairs_across_the_interface": {"Ir-C": {"shortest_A": 2.82}, "Ir-Si": {"shortest_A": 2.41, "within_3.02_A": {"pairs_per_nm2": 23.4, "mean_A": 2.69}}}, "work_of_separation_J_m2": 4.42, "work_of_parting_one_layer_within_the_wire_J_m2": 4.22, "found_by": "learned potentials' searches over translations and the number of the wire's atoms, with the lowest forms relaxed in r²SCAN. The orientation and termination were chosen, and the interface was kept sharp."}, "in_the_perfect_crystal": [{"form": "in place of Ir", "r²SCAN": {"site_without_the_guest": {"neighbours": "12 Ir at a mean 2.72 Å", "Voronoi_volume_A3": 14.2}, "guest_to_neighbours_A": {"Ir": [2.72, 2.72, 2.72, 2.72, 2.72, 2.72, 2.72, 2.72, 2.72, 2.72, 2.72, 2.72]}, "guest_Voronoi_volume_A3": 14.3, "largest_move_of_the_host_A": 0.02, "guest_Bader_charge_e": 0.7}}], "at_the_interface": [{"form": "in place of Ir, 1.1 Å from the plane (the roomiest site)", "such_places_per_nm2": 3.91, "r²SCAN": {"site_without_the_guest": {"neighbours": "9 Ir at a mean 2.71 Å, 1 C at a mean 2.82 Å and 3 Si at a mean 2.97 Å", "Voronoi_volume_A3": 14.8}, "guest_to_neighbours_A": {"Ir": [2.63, 2.63, 2.63, 2.75, 2.75, 2.75, 2.8, 2.8, 2.8], "C": [2.81], "Si": [2.95, 2.95, 2.95]}, "guest_Voronoi_volume_A3": 14.9, "largest_move_of_the_host_A": 0.04, "guest_Bader_charge_e": 0.67, "segregation_energy_eV": -0.5}}, {"form": "in place of Ir, 3.4 Å from the plane (the tightest site)", "such_places_per_nm2": 11.72, "r²SCAN": {"site_without_the_guest": {"neighbours": "12 Ir at a mean 2.71 Å", "Voronoi_volume_A3": 14.2}, "guest_to_neighbours_A": {"Ir": [2.68, 2.7, 2.71, 2.71, 2.71, 2.72, 2.72, 2.72, 2.72, 2.72, 2.72, 2.74]}, "guest_Voronoi_volume_A3": 14.2, "largest_move_of_the_host_A": 0.04, "guest_Bader_charge_e": 0.71, "segregation_energy_eV": 0.01}}, {"form": "in place of Ir, 3.4 Å from the plane", "such_places_per_nm2": 3.91, "r²SCAN": {"site_without_the_guest": {"neighbours": "12 Ir at a mean 2.72 Å", "Voronoi_volume_A3": 14.2}, "guest_to_neighbours_A": {"Ir": [2.72, 2.72, 2.72, 2.72, 2.72, 2.72, 2.72, 2.72, 2.72, 2.72, 2.72, 2.72]}, "guest_Voronoi_volume_A3": 14.2, "largest_move_of_the_host_A": 0.03, "guest_Bader_charge_e": 0.69, "segregation_energy_eV": 0.05}}, {"form": "in place of Ir, 1.1 Å from the plane", "such_places_per_nm2": 11.72, "r²SCAN": {"site_without_the_guest": {"neighbours": "1 Si at a mean 2.41 Å and 9 Ir at a mean 2.72 Å", "Voronoi_volume_A3": 14.8}, "guest_to_neighbours_A": {"Ir": [2.57, 2.65, 2.66, 2.67, 2.68, 2.69, 2.7, 2.82, 2.83], "Si": [2.66, 3.26, 3.27], "C": [3.39, 3.39, 3.84, 4.18]}, "guest_Voronoi_volume_A3": 14.9, "largest_move_of_the_host_A": 0.36, "guest_Bader_charge_e": 0.58, "segregation_energy_eV": 0.28}}], "lowest_form": {"segregation_energy_eV": {"r²SCAN": -0.5, "PBEsol": -0.48, "RPBE": -0.48}, "agreement": "The methods agree on the sign. In r²SCAN, PBEsol and RPBE the interface binds the guest. They span 0.02 eV, or 4% of the largest."}, "cohesion": {"method": "The cell is parted between its two materials by 13 Å of vacuum, with a dipole correction, and relaxed. The change in the work of separation is the guest's energy on the faces less that in its lowest form at the interface (Rice and Wang's measure), so a positive one strengthens it and a negative one embrittles it. This is ideal brittle parting, with no plasticity, and it matters only as far as the guest gathers there. r²SCAN relaxed 3 of the potential's forms on the faces. The two materials stay joined at the cell's second interface.", "lab_check": "This sort missed its lab check, of the sign of a guest's effect on adhesion. With the guest in the lowest form that counted on either face, r²SCAN (in some cases r²SCAN+rVV10) had the right sign in 12 of 13 cases where it lowers a measured adhesion, and in 6 of 11 where it raises one (3 of 11 before we found values on oxides' faces unsound, and stopped counting them). With the guest kept on the wire's face those were 9 of 13 and 9 of 11. Most of the measurements are loose, and a bare face can be far more reactive than a real one.", "doubts": ["Some of these results are doubtful; see the notes after them."], "with_the_guest_on_the_face_of_the_wire": {"form": "in place of Ir, 0.3 Å beyond the outermost plane of the face of Ir", "r²SCAN": {"site_without_the_guest": {"neighbours": "9 Ir at a mean 2.71 Å"}, "guest_to_neighbours_A": {"Ir": [2.74, 2.74, 2.75, 2.75, 2.75, 2.75, 2.89, 2.89, 2.89]}, "largest_move_of_the_host_A": 0.02, "guest_Bader_charge_e": 0.57, "change_in_work_function_eV": -0.09, "segregation_energy_eV": -0.6}, "change_in_work_of_separation_eV_per_guest": {"r²SCAN": -0.1, "PBEsol": -0.2, "RPBE": -0.16}}, "with_the_guest_on_the_face_of_the_other_material": {"form": "added, 1.8 Å beyond the outermost plane of the face of SiC", "r²SCAN": {"guest_to_neighbours_A": {"Si": [2.42, 2.44, 2.44], "C": [2.52]}, "largest_move_of_the_host_A": 0.31, "guest_Bader_charge_e": 0.17, "change_in_work_function_eV": -0.25}}, "notes_on_the_results": {"doubts": ["In r²SCAN, PBEsol and RPBE, on the faces, the cell without the guest is magnetic, and the guest can change its moments.", "The clean Ir parts more easily within itself, so this isn't where the joint would break, and its own atoms may also gain by staying on the other face."]}}, "structure": {"about": "The lowest form at the interface, relaxed in r²SCAN, in Å, from the guest outwards. The interface is normal to z.", "cell": [[8.156, 4.709, 0.0], [-8.156, 4.709, 0.0], [0.0, 0.0, 23.485]], "atoms": "Zn 0.00 0.00 0.00; Ir 2.63 -0.01 -0.02; Ir -1.31 2.28 -0.02; Ir -1.32 -2.27 -0.02; Ir 1.36 0.78 -2.25; Ir 0.00 -1.57 -2.26; Ir -1.36 0.78 -2.26; Ir 1.40 -2.42 -0.04; Ir 1.39 2.43 -0.03; Ir -2.80 0.00 -0.04; C 0.00 0.00 2.81; Si 1.88 0.00 2.27; Si -0.95 -1.63 2.27; Si -0.94 1.63 2.27; Ir 2.71 -1.56 -2.24; Ir -2.71 -1.57 -2.24; Ir -0.01 3.13 -2.24; Si 1.77 3.07 2.27; Si 1.77 -3.07 2.27; Si -3.55 0.00 2.27; C 2.72 1.57 2.97; C 0.00 -3.14 2.97; C -2.72 1.57 2.97; C 2.72 -1.57 2.98; C 0.00 3.14 2.98; C -2.72 -1.57 2.98; Ir 4.11 -2.30 -0.02; Ir 4.11 2.30 -0.02; Ir 4.07 0.78 -2.23; Ir -1.37 -3.92 -2.23; Ir -2.71 3.14 -2.23; Ir -4.09 0.79 -2.24; Ir 1.36 -0.79 -4.46; Ir 0.01 1.57 -4.46; Ir -1.37 -0.78 -4.46; Si 0.00 0.00 4.77; Si 4.49 -1.64 2.27; Si 4.49 1.64 2.27; Ir 5.44 0.00 -0.03; Ir -5.44 0.00 -0.03; Ir 0.00 -3.15 -4.44; Ir -2.73 1.57 -4.44; Ir 2.72 1.58 -4.44; C 0.90 1.56 5.43; C 0.90 -1.56 5.43; C -1.81 0.00 5.43; Si 2.72 1.57 4.83; Si 0.00 -3.14 4.83; Si -2.72 1.57 4.83; Si 2.72 -1.57 4.83; Si 0.00 3.14 4.83; Si -2.72 -1.57 4.83; Ir -5.43 -1.56 -2.24; Ir 4.07 -0.77 -4.46; Ir -2.70 -3.14 -4.46; Ir -1.37 3.91 -4.46; Ir -4.08 -0.79 -4.46; Ir 1.35 3.93 -4.46; Ir 2.72 -3.14 -4.46; C 5.44 0.00 2.79; C -5.44 0.00 2.79; C 3.63 0.00 5.43; C -1.82 3.15 5.43; C -1.82 -3.15 5.43; Ir 0.00 0.00 -6.65; Ir -6.80 0.77 -2.24; Ir 1.35 2.35 -6.69; Ir -2.72 0.00 -6.69; Ir 2.72 -0.01 -6.69; Ir 1.36 -2.35 -6.69; Ir -1.37 -2.36 -6.69; Ir -1.36 2.36 -6.69; Si 5.44 0.00 4.77; Si -5.44 0.00 4.77; C -4.54 1.56 5.43; C -4.54 -1.56 5.43; Si 0.90 1.56 7.32; Si 0.90 -1.57 7.32; Si -1.81 0.00 7.32; Si 7.33 0.00 2.27; Ir 8.09 0.00 -0.02; C 1.81 -0.01 7.93; C -0.90 1.57 7.93; C -0.91 -1.56 7.93; Ir 0.00 -4.70 -6.67; Ir 4.07 2.35 -6.67; Ir -4.08 2.35 -6.67; Si 3.63 0.00 7.32; Si -1.82 3.14 7.32; Si -1.82 -3.15 7.32; Ir 5.43 0.00 -6.66; Ir -5.44 0.00 -6.66; C 1.80 3.15 7.93; C 1.82 -3.14 7.93; C -3.63 -0.01 7.93; Si -4.54 1.56 7.32; Si -4.54 -1.56 7.32; Ir -1.35 0.78 -8.88; Ir -0.01 -1.56 -8.88; Ir 1.35 0.77 -8.88; C -7.24 0.00 5.43; C 4.52 -1.56 7.93; C 4.54 1.57 7.93; Ir 2.72 -1.57 -8.94; Ir 0.00 3.14 -8.94; Ir -2.72 -1.57 -8.94; Ir 4.09 0.78 -8.88; Ir -4.09 0.78 -8.88; Si 1.82 0.01 9.83; Si -0.92 1.57 9.83; Si -0.90 -1.58 9.83; Si -7.24 0.00 7.32; C 0.00 0.00 10.46; Si 1.82 3.13 9.83; Si 1.80 -3.14 9.83; Si -3.62 0.01 9.83; Ir 5.43 -1.56 -8.88; Ir -5.44 -1.56 -8.88; C 7.24 -0.01 7.93; C 2.72 1.57 10.35; C 0.00 -3.14 10.35; C -2.72 1.57 10.35; C 2.72 -1.57 10.43; C 0.00 3.14 10.43; C -2.72 -1.57 10.43; Si 4.52 1.57 9.83; Si 4.54 -1.58 9.83; Ir -6.79 0.78 -8.88; Ir 6.79 0.77 -8.88; Ir 1.38 -0.78 -11.09; Ir -0.01 1.58 -11.09; Ir -1.37 -0.80 -11.09; Ir 2.72 1.57 -11.05; Ir 0.00 -3.14 -11.05; Ir -2.72 1.57 -11.05; C 5.44 0.00 10.46; C -5.44 0.00 10.46; Ir 2.70 -3.13 -11.09; Ir 1.35 3.91 -11.09; Ir -4.06 -0.78 -11.09; Ir 4.07 -0.80 -11.09; Ir -1.34 3.93 -11.09; Ir -2.73 -3.13 -11.09; Si 7.25 0.01 9.83"}, "run_times": ["relaxations with the learned potential PET-MAD, which propose the guest's sites, 3 runs (108 to 144 atoms): 73 to 111 s each on 16 vCPUs (Intel Xeon).", "r²SCAN relaxation, 9 runs (108 to 144 atoms): 135 to 584 s each on 8 vCPUs (AMD EPYC, AMD EPYC 9755, Intel Xeon).", "r²SCAN single point, with a search for lower electronic states, in the DFT code, 5 runs (108 to 144 atoms): 302 to 679 s each on 16 vCPUs (AMD EPYC).", "r²SCAN single point, with a search for lower electronic states, in the DFT code, 3 runs (108 to 144 atoms): 38 to 105 s each on one H200.", "PBEsol stresses of the perfect crystal, for its lattice, in the DFT code (1 atoms): 5 s on 16 vCPUs (AMD EPYC).", "PBEsol single point, with a search for lower electronic states, in the DFT code, 3 runs (108 to 145 atoms): 31 to 69 s each on one H100.", "PBEsol single point, with a search for lower electronic states, in the DFT code, 3 runs (108 to 144 atoms): 19 to 70 s each on one H200.", "RPBE stresses of the perfect crystal, for its lattice, in the DFT code (1 atoms): 5 s on 16 vCPUs (AMD EPYC).", "RPBE single point, with a search for lower electronic states, in the DFT code, 3 runs (108 to 145 atoms): 21 to 70 s each on one H100.", "RPBE single point, with a search for lower electronic states, in the DFT code, 3 runs (108 to 144 atoms): 21 to 59 s each on one H200.", "PBEsol single point, with a search for lower electronic states, in the DFT code (144 atoms): 270 s on 16 vCPUs (AMD EPYC).", "RPBE single point, with a search for lower electronic states, in the DFT code (144 atoms): 338 s on 16 vCPUs (Intel Xeon 6975P-C).", "r²SCAN relaxation, 4 runs (144 to 145 atoms): 884 to 2,849 s each on 16 vCPUs (AMD EPYC, AMD EPYC 9755, Intel Xeon).", "r²SCAN relaxation (144 atoms): 37 s on one H100.", "r²SCAN single point, with a search for lower electronic states, in the DFT code, 2 runs (144 to 145 atoms): 107 to 119 s each on one H100."]}